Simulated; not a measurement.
{"formula": "BaZrO3", "space_group": "I4/mcm", "property": "point defect", "of": {"defect": "interstitial Zr"}, "method": {"name": "r²SCAN supercell at one k-point, searched from several starting structures in PBEsol, relaxed in VASP, given its energies by single points in our DFT code, corrected for its size, and set against HSE06's band edges", "program": "VASP 6.6.1 for the supercells' structures, with our DFT code for their energies, our DFT code for the band edges and the permittivity, our DFT code for the search for higher spins, and pydefect 0.10.1 for the correction", "known_error": "This sort of defect wasn't checked systematically, but donors' levels deeper than 0.1 eV were 0.4 eV from measured ones on average, and anion vacancies' 0.6 eV; formation energies were 0.5 eV off for Schottky and Frenkel pairs, nearly all in halides, and a like calculation of neutral oxygen vacancies was 0.8 eV off. All those tests but the oxygen vacancies' had VASP's energies for the supercells, and not our DFT code's. For those energies the cells weren't relaxed again in our DFT code, which would usually change the energies only slightly. A capture's relaxation and emission peak are more sensitive to that."}, "notes": ["Where Zr has a partly filled d or f shell, its levels are less sure, since r²SCAN misplaces such a shell.", "The remaining notes are on the crystal's structure and ground state.", "The gap in r²SCAN is typically 20 to 30% too narrow, by our tests."], "values": {"host_band_gap_eV": 4.7, "stable_charges": null, "transition_levels": [{"charges": "+4/+3", "above_valence_band_eV": 3.66, "below_conduction_band_eV": 1.04}, {"charges": "+3/+2", "above_valence_band_eV": 4.0, "below_conduction_band_eV": 0.7}, {"charges": "+2/0", "above_valence_band_eV": 4.04, "below_conduction_band_eV": 0.66}, {"charges": "0/-1", "above_valence_band_eV": 4.31, "below_conduction_band_eV": 0.39}, {"charges": "-1/-2", "above_valence_band_eV": 4.36, "below_conduction_band_eV": 0.34}], "formation_energy_with_fermi_level_at_valence_band_top_eV": {"+4": -9.02, "+3": -5.36, "+2": -1.36, "+1": null, "0": 6.72, "-1": 11.03, "-2": 15.39}, "formation_energy_with_fermi_level_in_mid_gap_eV": 0.38, "growth_for_these_energies": {"favours_the_defect": "most", "chemical_potentials_from_elements_at_0_K_eV": {"Zr": -0.03}, "in_equilibrium_with": ["elemental Ba", "solid Zr₃O from the Materials Project"]}, "opposite_growth": {"chemical_potentials_from_elements_at_0_K_eV": {"Zr": -10.06}, "in_equilibrium_with": ["O₂ gas at 1000 K and 1 bar", "solid Ba₄Zr₃O₁₀ from Alexandria"], "adds_to_formation_energy_eV": 10.03}, "unpaired_electrons": {"+4": 0, "+3": 1, "+2": null, "0": 2, "-1": 3, "-2": 0}, "capture_of_a_carrier": {"charge_before": 3, "captures": "hole", "zero_phonon_line_eV": 3.66, "relaxation_energy_eV": 1.61, "mean_phonon_energy_meV": 31, "huang_rhys_factor": 51.8, "classical_barrier_to_nonradiative_capture_eV": 0.65, "emission_peak_if_radiative_eV": 2.05, "emission_width_at_300_K_eV": 0.72}}, "structure": {"cell": {"a": 5.946, "c": 8.412}, "sites": [["Ba", "4b", 0, 0.5, 0.25], ["Zr", "4c", 0, 0, 0], ["O", "4a", 0, 0, 0.25], ["O", "8h", 0.2429, 0.7429, 0]], "relaxed_in": "r²SCAN", "starting_structure": "a calculated one from the Materials Project"}, "ground_state": {"method": "r²SCAN", "program": "our DFT code", "energy_above_hull_meV_per_atom": 0, "magnetic_order": "none"}, "notes_on_the_results": {"notes": ["Charges from +4 to −2 were calculated, in a supercell of 60 atoms whose images lie 10.3 Å apart. There, at one mean-value k-point, away from Γ, VASP relaxed 21 defect structures with PBEsol, and then, with r²SCAN, the best at each charge that the defect held. A relaxation stops, often at its first step in the second functional, once it is predicted to gain under 4 meV more in the first or 8 meV in the second, and that gain is counted. One that runs out of steps may have up to 50 meV left. The size correction (after Kumagai and Oba) uses a static permittivity of 53.", "Aligned by the mean electrostatic potential, HSE06's valence-band top lies 0.72 eV below r²SCAN's, and its conduction-band bottom 0.28 eV above r²SCAN's, whose gap is 3.69 eV with the supercell's settings. Unless it is said below, a deep level stays put while those edges move, so its depth changes by that edge's shift.", "The formation energies and levels are from single points in our DFT code with r²SCAN, at the same k-point, on the structures that VASP relaxed: the perfect cell's and the defect's at charges of +4, +3, +2, +1, 0, −1 and −2. The elements' energies are our DFT code's too, as the chemical potentials are. The structures, the spins, the orbitals that decide which states count and the relaxation that follows a capture are VASP's. So are r²SCAN's own gap and band edges above, and the energy by which the perfect crystal traps a carrier, which therefore compares only roughly with the energies here.", "The level (+2/0) takes more than one electron at once, but a charge between may be stable, so a negative U isn't shown.", "At a charge of +4, it has 5 O at 1.94 to 2.18 Å, and one Ba atom has moved 1.0 Å away from it. At a charge of +3, with one unpaired electron and 61% of the atoms' spin on one Zr, it has 4 O at 2.03 Å, and 2 Ba atoms have moved 0.7 Å away from it. At a charge of +2, with two unpaired electrons and 61% of the atoms' spin on one Zr, it has 4 O at 2.07 to 2.13 Å, and 2 Ba atoms have moved 0.7 Å away from it. At a charge of 0, with two unpaired electrons and 69% of the atoms' spin on one Zr, it has 4 O at 2.28 Å and 2 Ba at 2.67 to 2.69 Å. At a charge of −1, with three unpaired electrons and 57% of the atoms' spin on one Zr, it has 4 O at 2.29 Å and 2 Ba at 2.77 Å.", "From its element at 0 K, whatever else that would form, it costs 0.03 eV less.", "Where a closed shell's last filled and first empty orbitals lay close in energy and were at least partly localised, our DFT code relaxed it in r²SCAN both without spin and as a triplet. For the charge of +2, where they lay 0.25 eV apart, the triplet was then relaxed in VASP too, and there it lies 0.06 eV lower than the closed shell, and so takes its place. So the spin at +2 is unsure in r²SCAN. No state with opposed spins and no net moment was sought.", "At a charge of +3 the defect can capture a hole from the valence-band top, which frees 3.66 eV. The atoms then move, by 11.1 amu^½ Å in mass-weighted distance, and give 1.61 eV to phonons, so the emission peaks at 2.05 eV. Of that relaxation, 0.50 eV is the correction for the cell's size, mostly for the ions' polarisation beyond it. The motion and its forces are only those within the cell. By the forces that set off that motion, the phonons' mean energy is 31 meV, and so the Huang–Rhys factor is 52. That makes the band 0.53 eV wide at half its height in the cold, and 0.72 eV at 300 K. The two states' parabolas cross 0.65 eV up, which is the classical barrier to capture without light. Any error in HSE06's gap passes into these energies. Stiff modes rule the phonons' mean energy, so the Huang–Rhys factor is a lower bound. The hole is taken from its band's edge, though by this method it first traps itself in this crystal, by 0.36 eV, which would lower the zero-phonon line by as much. In our tests in GaN, this method's emission peaks were 0.15 to 0.9 eV too low.", "O₂ is taken as no richer than at 1000 K and 1 bar, and all else is at 0 K. With the Fermi level near enough to the valence-band top its energy is below zero, so it would form until it had pushed the Fermi level back.", "The size correction reaches 1.7 eV, so the energy at a charge of +4 is less sure. The charge −1 is stable by only 0.03 eV, which is within this method's error, so it may not be stable at all. Its structure at a charge of −2 isn't described here, and may differ by bonds that are broken or made. Each charge's spin was chosen in PBEsol, unless a triplet was run as above, and at a k-point that splits degenerate levels, so a higher one may be the true one. Only its likeliest places were calculated, so a lower one may have been missed. Only the nearest neighbours are listed, so longer bonds may be left out. HSE06 often makes so wide a gap too narrow, by a few tenths of an eV or, in the widest, by over 2 eV, so levels may lie further from one edge or both than is given, and one just inside the true gap may be missed. The edges' error also passes into the formation energies of charged states, and of those with a shallow or localised carrier.", "At some charges this defect may be lower with a carrier that traps itself beside it, since such a trap wasn't sought at every charge. So the values that this is likeliest to change aren't given, and the others are for the structures that were found."]}, "run_times": {"this_property": ["Our DFT code, r²SCAN single point, 10 runs: from 7 s (10 atoms, 75 k-points) to 2.1 min (61 atoms, 1 k-point, spin-polarised, charged cell) on 4 vCPUs, summing to 8.6 min.", "Our DFT code, HSE06 single point (10 atoms, 75 k-points): 12 s on 16 vCPUs (AMD EPYC).", "Our DFT code, r²SCAN single point with band energies (10 atoms, 5×5×5 k-mesh, bands at 4 k-points): 5 s on 4 vCPUs (AMD EPYC).", "Our DFT code, r²SCAN DFPT Γ-point phonons, permittivity and Born charges with their ground state (10 atoms, 75 k-points, further k-points of its own for the field's response): 11 s on 16 vCPUs (AMD EPYC).", "pydefect, finite-size charge corrections, 27 runs: 1 to 4 s each on 4 vCPUs, summing to 61 s.", "Our DFT code, r²SCAN relaxation of a supercell's atoms, to compare its spins, 2 runs (61 atoms, 1 k-point): 1.8 min (2 steps) and 6.6 min (spin-polarised, 4 steps) on 4 vCPUs (Intel Xeon).", "Its runs, timed or not, include those on the perfect crystal, and any on an element, but not those behind its hull of competing phases."]}}